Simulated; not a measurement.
{"property": "core-level binding energies and their shifts (XPS)", "surface": "β-Si₃N₄(0001) with 6.0 NH₂ and 6.0 NH per nm²", "species": "What this step leaves on the surface.", "step": "First ligand exchange, on β-Si₃N₄(0001) with 6.0 NH₂ and 6.0 NH per nm²: ZnEt₂ binds at N–H and loses Et as C₂H₆", "equation": "N–H* + ZnEt₂ → N–ZnEt* + C₂H₆", "notation": "A star marks what is bound to the surface. Et is ethyl.", "molecules": ["ZnEt₂, diethylzinc (DEZ)", "C₂H₆, ethane"], "structure_from": "r²SCAN+rVV10 in our DFT code relaxed it, after a search with a learned potential. In that functional the step's energy is -1.33 eV, where a negative one is downhill. That doesn't show that the step occurs, and the product may have lower forms.", "series": ["Core levels after a step on several surfaces: ZnEt₂ binds at X–H and loses Et as C₂H₆, changing the surface", "Core levels after a step on β-Si₃N₄(0001) with 6.0 NH₂ and 6.0 NH per nm²: ZnL₂ binds at N–H and loses L as HL, changing the ligand L", "Core levels after a step on β-Si₃N₄(0001) with 6.0 NH₂ and 6.0 NH per nm²: ZnEt₂ loses one Et after another, the first as it arrives from the gas, changing the number of ligands already lost"], "slab": "The slab was cut from the bulk crystal, with five atomic planes. Its lowest layers are held at the bulk's places, and their cut bonds are capped with H. Its top was annealed with the learned potential PET-MAD-S 1.6, and r²SCAN+rVV10 then chose among several forms. Here its cell has 45 Si, 69 N, 49 H, Zn and 2 C in all, on 1.50 nm², which makes 0.67 of the added species per nm². The crystal's own narrow channels run straight through the slab, to its held back.", "definition": "A binding energy is the energy that takes one electron out of that atom's core shell, with the other electrons relaxed and the nuclei held, as in the main line of an X-ray photoelectron spectrum (XPS). It counts from the clean face's vacuum level, with the substrate's own lines held where they are on the clean face, as spectra are aligned in practice. A measured spectrum counts from the sample's Fermi level, and so lies several eV lower, so it's the distances between the lines here, the substrate's included, that compare with one. A shift is this line less the other, so that a positive one is a higher binding energy. Its initial-state part is the change in the depth of the shell's Kohn–Sham level without a hole, and its final-state part is the rest, which is negative where the hole is better screened. Satellites, multiplets and vibrations are left out.", "method": "Plane-wave PAW DFT in VASP 6.6.1, in r²SCAN, HSE06 and PBEsol, all on that one structure, with a cutoff of 450 eV, real-space projectors, Gaussian smearing of 0.05 eV, the Γ point, and the Coulomb kernel cut off across the vacuum. The PAW files are Si_GW, N_GW, H, Zn and C. Each energy is the difference of two self-consistent total energies, with and without the hole (ΔSCF). The hole is spherical and has no spin, and the rest of the core is frozen. The runs have no spin. The electron leaves the slab. Our own classical correction turns the thin slab, with a hole in every cell, into a thick solid with one hole. It treats the hole as a charge in a layered dielectric (after Komsa and Pasquarello, Phys. Rev. Lett. 110, 095505, 2013), whose permittivity is the slab's own answer to a field in r²SCAN. With a hole the bands' fillings are held, with few or no empty bands, so VASP's warnings of too few bands and of their order are expected. The energy is minimised until a step gains under 3 meV, or for at most 16 steps (twice, if those still gain over 30), in PBEsol from the ground state's orbitals, and then in each other functional from the last one's. That aims at the state which grows out of the ground state, though where the hole pulls an empty level down, electrons can drift into it. Charges are Bader's, from critic2, and count the hole's own. They're only a rough guide to a shift, since a hole makes its atom's basin swell, and the border between two atoms of one element moves easily. So a species' gain of Bader electrons overstates what the hole draws from the slab, most of all where its atom is bonded to the surface. A bond here is a distance within about 0.4 Å of the sum of two covalent radii.", "scale": "The calculation gives only differences, so each functional is made to match one measured line of each element, which no shift depends on: Zn 2p3/2 at 1021.8 eV from the Fermi level in zinc (as given by the X-Ray Data Booklet), with HSE06 made to match r²SCAN on ZnMe2 gas instead; C 1s at 290.84 eV in CH4 gas (as given by Wang and Chong, 2025); N 1s at 405.52 eV in NH3 gas (as given by Jana and Herbert, 2023); Si 2p3/2 at 107.1 eV in SiH4 gas (our estimate from the 107.3 eV that Ozaki et al., 2016 give for Si 2p, which we take for the doublet's centre). ", "known_errors": "Our lab check was on OH, water and small molecules on oxides, half of them on TiO₂. r²SCAN missed 14 measured shifts between two lines of one element in one sample by 0.30 eV on average, or 11% of their mean size (HSE06 by 0.31 eV and PBEsol by 0.29 eV), and by 1.1 at most, and had the right sign in 14 of the 14 of 0.2 eV or more. It missed 4 distances between lines of unlike elements by 0.34 eV on average, or 0.16% (HSE06 by 0.26 eV and PBEsol by 0.53 eV), and by 0.5 at most. That met our own marks. It had no case like this one, with such a species on this sort of substrate, so these values' errors may be larger. The scale of Zn is set in a metallic crystal, and carries over to other materials less well. On such scales r²SCAN's binding energies of gases were off from measurements by -0.1 to +0.1 eV for Sn, -1.2 to -0.3 eV for Ti, -1.1 to -0.3 eV for Cr, +0.3 to +0.4 eV for Fe and +0.2 to +0.9 eV for Co (at most 0.3%), and no other element was tested. A distance between such a line and another element's has that error too, and shifts between like compounds should be surer. On the molecules by which we chose the PAW files, r²SCAN's shifts differed on average from those of all-electron PySCF, whose whole core relaxes, by 0.14 eV for Zn (6%; 3 molecules; 0.29 eV in the final-state part alone), 0.05 eV for C (1%; 10 molecules; 0.03 eV in the final-state part alone), 0.04 eV for N (1%; 8 molecules; 0.02 eV in the final-state part alone) and 0.18 eV for Si (7%; 6 molecules; 0.11 eV in the final-state part alone). In tests on a few insulators and semiconductors, a line moved by 0.03 eV on average and 0.16 at most with the holes twice as far apart, at the same coverage (21 holes, in PBEsol); by 0.03 eV on average and 0.10 at most with a thicker slab (9 holes, in PBEsol); by 0.01 eV on average and 0.08 at most with a finer k-mesh (15 holes, in PBEsol); by 0.03 eV on average and 0.13 at most with a cutoff of 600 eV and exact projectors (9 holes, in r²SCAN). Between our thin slabs of one compound, the distance of the substrate's own lines from each other varies by up to about 0.4 eV (0.7 in SrTiO₃). No shift of a surface species from a free molecule was checked against measurements, and such a one also has the error of the face's vacuum level. The lines are for this coverage, and include the field of the species in the other cells. In three PBEsol tests outside metals, a quarter of the coverage moved a line by 0.14 to 0.37 eV, or 14 to 27% of the species' change to the vacuum level. A line also depends on its structure: bonds 0.02 Å shorter moved one molecule's Hf 4f by 0.22 eV.", "substrate": {"about": "Its own lines are of a hole on one atom near the clean slab's middle, which is only 4 Å under its outermost atoms, moved by their initial-state shifts to the mean of that element's atoms there.", "binding_energy_eV": {"Si 2p3/2": {"r²SCAN": 104.67, "HSE06": 104.68, "PBEsol": 104.55}, "N 1s": {"r²SCAN": 400.42, "HSE06": 400.44, "PBEsol": 400.55}}, "standard_deviation_of_those_atoms'_levels_in_r²SCAN_eV": {"Si": 0.05, "N": 0.1}, "electronic_permittivity_in_the_slab's_middle_in_r²SCAN": 4.1, "change_of_the_vacuum_level_from_the_clean_face's_in_r²SCAN_eV": 0.21}, "lines": [{"line": "Zn 2p3/2", "atom": "Zn1", "which_is": "Zn in C2H5Zn, bonded to C, and to 2 N of the surface", "atoms_like_it_with_itself": 1, "bond_lengths_ang": {"C": [1.96], "surface N": [1.93, 2.2]}, "height_over_the_clean_face's_outermost_heavy_atom_ang": 0.1, "binding_energy_eV": {"r²SCAN": 1025.36, "HSE06": 1025.37, "PBEsol": 1025.26}, "shifts": [{"from": "free ZnEt2's Zn bonded to 2 C", "eV": {"r²SCAN": -3.06, "HSE06": -3.04, "PBEsol": -3.11}, "initial-state_part_in_r²SCAN_eV": -1.82, "final-state_part_in_r²SCAN_eV": -1.24}], "in_r²SCAN": {"bader_charge_without_and_with_the_hole_e": [0.98, 1.52], "species'_gain_of_bader_electrons_with_the_hole": 0.29, "correction_for_the_hole's_images_already_included_eV": 2.11}}, {"line": "C 1s", "atom": "C2", "which_is": "C in C2H5Zn, bonded to 2 H, C and Zn", "atoms_like_it_with_itself": 1, "bond_lengths_ang": {"H": [1.09, 1.1], "C": [1.53], "Zn": [1.96]}, "height_over_the_clean_face's_outermost_heavy_atom_ang": 1.7, "binding_energy_eV": {"r²SCAN": 287.45, "HSE06": 287.45, "PBEsol": 287.6}, "shifts": [{"from": "free ZnEt2's C bonded to 2 H, C and Zn", "eV": {"r²SCAN": -2.0, "HSE06": -2.02, "PBEsol": -2.02}, "initial-state_part_in_r²SCAN_eV": -0.88, "final-state_part_in_r²SCAN_eV": -1.12}], "in_r²SCAN": {"bader_charge_without_and_with_the_hole_e": [-0.25, -1.12], "species'_gain_of_bader_electrons_with_the_hole": 0.2, "correction_for_the_hole's_images_already_included_eV": 2.32}}, {"line": "C 1s", "atom": "C3", "which_is": "C in C2H5Zn, bonded to 3 H and C", "atoms_like_it_with_itself": 1, "bond_lengths_ang": {"H": [1.09, 1.1, 1.1], "C": [1.53]}, "height_over_the_clean_face's_outermost_heavy_atom_ang": 2.4, "binding_energy_eV": {"r²SCAN": 288.75, "HSE06": 288.75, "PBEsol": 288.77}, "shifts": [{"from": "free ZnEt2's C bonded to 3 H and C", "eV": {"r²SCAN": -1.61, "HSE06": -1.62, "PBEsol": -1.64}, "initial-state_part_in_r²SCAN_eV": -0.59, "final-state_part_in_r²SCAN_eV": -1.02}], "in_r²SCAN": {"bader_charge_without_and_with_the_hole_e": [0.02, -1.07], "species'_gain_of_bader_electrons_with_the_hole": 0.13, "correction_for_the_hole's_images_already_included_eV": 2.44}}, {"line": "N 1s", "atom": "N4", "which_is": "surface N bonded to 2 H and Si, and to Zn of the species", "atoms_like_it_with_itself": 1, "bond_lengths_ang": {"H": [1.01, 1.02], "Si": [1.75], "species Zn": [2.2]}, "hydrogen_bonds": ["donated to N, 2.16 Å from the H"], "height_over_the_clean_face's_outermost_heavy_atom_ang": 0.0, "binding_energy_eV": {"r²SCAN": 402.53, "HSE06": 402.55, "PBEsol": 402.52}, "shifts": [{"from": "the substrate's own line", "eV": {"r²SCAN": 2.11, "HSE06": 2.11, "PBEsol": 1.97}, "initial-state_part_in_r²SCAN_eV": 1.36, "final-state_part_in_r²SCAN_eV": 0.75}], "in_r²SCAN": {"bader_charge_without_and_with_the_hole_e": [-1.61, -1.42], "correction_for_the_hole's_images_already_included_eV": 2.07}}, {"line": "N 1s", "atom": "N5", "which_is": "surface N bonded to 2 Si, and to Zn of the species", "atoms_like_it_with_itself": 1, "bond_lengths_ang": {"Si": [1.68, 1.69], "species Zn": [1.93]}, "height_over_the_clean_face's_outermost_heavy_atom_ang": -1.4, "binding_energy_eV": {"r²SCAN": 399.74, "HSE06": 399.76, "PBEsol": 399.96}, "shifts": [{"from": "the substrate's own line", "eV": {"r²SCAN": -0.68, "HSE06": -0.67, "PBEsol": -0.59}, "initial-state_part_in_r²SCAN_eV": -0.58, "final-state_part_in_r²SCAN_eV": -0.1}], "in_r²SCAN": {"bader_charge_without_and_with_the_hole_e": [-2.14, -1.63], "correction_for_the_hole's_images_already_included_eV": 1.96}}], "agreement_of_the_functionals": {"shifts_whose_sign_they_agree_on": 5, "shifts_whose_sign_they_disagree_on": 0, "their_mean_span": "0.07 eV, or 4% of the shifts' mean size"}, "clean_face's_top_atoms'_binding_energies_in_r²SCAN_eV": ["N bonded to 2 H and Si, 0.0 Å deep: 402.16", "N bonded to H and 2 Si, 1.5 Å deep: 400.95", "N bonded to 3 Si, 1.2 Å deep: 400.59", "N bonded to 3 Si, 2.9 Å deep: 400.64"], "structure": {"about": "In Å, with z along the outward normal. The atoms with lines are numbered, and the rest of the species and the slab's nearest atoms follow.", "cell_ang": [[13.158, 0.0, 0.0], [-6.579, 11.395, 0.0], [0.0, 0.0, 22.0]], "atoms": ["Zn1 0.00 0.00 0.00", "C2 0.31 -0.97 1.68", "C3 -0.93 -1.56 2.36", "N4 -2.20 0.12 -0.07", "N5 0.38 1.18 -1.49", "H -0.69 -2.14 3.26", "H -1.63 -0.78 2.66", "H -1.47 -2.23 1.69", "H 1.04 -1.76 1.48", "H 0.82 -0.28 2.37", "H -2.48 0.60 0.78", "H -2.54 -0.84 -0.05", "Si -0.24 2.74 -1.45", "Si 0.90 0.38 -2.88", "Si -2.65 1.01 -1.51", "H 1.15 -3.73 0.08", "H -0.29 -4.18 0.79", "H 2.23 1.05 0.22", "H 1.90 -1.98 -0.83", "H -1.21 -2.41 -0.89", "N 2.68 0.17 -0.01", "H 3.14 -0.21 0.80", "N -1.97 2.57 -1.30", "N 0.22 -1.24 -2.82", "N 0.24 3.56 -2.92", "N 0.17 -3.91 -0.07", "H -3.53 -3.95 0.80", "N -4.34 1.21 -1.56", "N 2.63 0.19 -2.91", "N -1.99 -2.31 -1.54", "N -2.23 0.14 -2.94", "N 0.45 1.17 -4.38", "N 0.16 3.68 -0.05", "H -4.67 1.91 -0.89"]}, "run_times": ["the ground state of a slab in VASP, in PBEsol and then r²SCAN and then HSE06, with its answer to a field (166 atoms): 1,151 s on 16 vCPUs (AMD EPYC).", "a core hole of a slab in VASP, in PBEsol and then r²SCAN and then HSE06, 5 runs (166 atoms): 616 to 1,077 s each on 16 vCPUs (AMD EPYC, Intel Xeon)."]}